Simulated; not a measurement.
{"formula": "K14Fe4O13", "space_group": "P2_1/c", "property": "electric field gradients and quadrupole couplings", "method": {"name": "r²SCAN+U (U = 2.5 eV on Fe)", "program": "dft", "known_error": "In our tests on 74 crystals, none a known magnet or with a U, 83 quadrupole couplings lay typically 10% from the measured ones, but small ones can be far off, and in four salts with nearly degenerate d orbitals Fe's Mössbauer splittings were mostly 1.6 to 3 times too large."}, "notes": ["The gradients are for atoms at rest. Vzz is the tensor's principal value of largest size. A coupling is the size of eQVzz/h, for the isotope's tabulated quadrupole moment Q (Stone, IAEA, INDC(NDS)-0833, 2021). A site's number counts its element's sites in the structure's order.", "The gradients are those of the magnetic state, whose order, uneven filling of the orbitals or slight distortion can give a site a gradient or an asymmetry that the structure's symmetry forbids. Where it makes a site's atoms differ, the largest is given. An NQR line leaves out the hyperfine field of that order, which would split it.", "The remaining notes are on the crystal's structure and ground state.", "In our tests on oxides, the gap in r²SCAN with a U missed measured ones by 0.5 eV on average, and was about as often too wide as too narrow.", "r²SCAN+U can choose the wrong magnetic order, or give one to a crystal that really has none."], "caution": "Some of these results are doubtful; see the notes after them.", "values": {"sites": {"K1": {"Vzz_1e21_V_per_m2": -2.45, "asymmetry": 0.19, "Vzz_axis": "towards a neighbouring O", "isotope": "39K", "quadrupole_coupling_size_MHz": 3.57, "highest_NQR_line_MHz": 1.8}, "K2": {"Vzz_1e21_V_per_m2": 4.22, "asymmetry": 0.47, "Vzz_axis": "at 90° to its shortest bond (to O)", "isotope": "39K", "quadrupole_coupling_size_MHz": 6.15, "highest_NQR_line_MHz": 3.19}, "K3": {"Vzz_1e21_V_per_m2": 3.44, "asymmetry": 0.6, "Vzz_axis": "at 50° to its shortest bond (to O)", "isotope": "39K", "quadrupole_coupling_size_MHz": 5.01, "highest_NQR_line_MHz": 2.65}, "K4": {"Vzz_1e21_V_per_m2": -2.61, "asymmetry": 0.34, "Vzz_axis": "towards a neighbouring O", "isotope": "39K", "quadrupole_coupling_size_MHz": 3.8, "highest_NQR_line_MHz": 1.94}, "K5": {"Vzz_1e21_V_per_m2": -2.62, "asymmetry": 0.29, "Vzz_axis": "towards a neighbouring O", "isotope": "39K", "quadrupole_coupling_size_MHz": 3.82, "highest_NQR_line_MHz": 1.93}, "K6": {"Vzz_1e21_V_per_m2": -5.32, "asymmetry": 0.23, "Vzz_axis": "along a", "isotope": "39K", "quadrupole_coupling_size_MHz": 7.76, "highest_NQR_line_MHz": 3.91}, "K7": {"Vzz_1e21_V_per_m2": -4.29, "asymmetry": 0.46, "Vzz_axis": "along a", "isotope": "39K", "quadrupole_coupling_size_MHz": 6.26, "highest_NQR_line_MHz": 3.24}, "Fe1": {"Vzz_1e21_V_per_m2": 4.45, "asymmetry": 0.37}, "Fe2": {"Vzz_1e21_V_per_m2": -4.22, "asymmetry": 0.62}, "O1": {"Vzz_1e21_V_per_m2": 5.42, "asymmetry": 0.23, "isotope": "17O", "quadrupole_coupling_size_MHz": 3.36, "highest_NQR_line_MHz": 0.997}, "O2": {"Vzz_1e21_V_per_m2": 5.27, "asymmetry": 0.22, "isotope": "17O", "quadrupole_coupling_size_MHz": 3.26, "highest_NQR_line_MHz": 0.969}, "O3": {"Vzz_1e21_V_per_m2": 2.33, "asymmetry": 0.19, "isotope": "17O", "quadrupole_coupling_size_MHz": 1.44, "highest_NQR_line_MHz": 0.43}, "O4": {"Vzz_1e21_V_per_m2": 2.06, "asymmetry": 0.95, "isotope": "17O", "quadrupole_coupling_size_MHz": 1.28, "highest_NQR_line_MHz": 0.341}, "O5": {"Vzz_1e21_V_per_m2": 1.8, "asymmetry": 0.27, "isotope": "17O", "quadrupole_coupling_size_MHz": 1.12, "highest_NQR_line_MHz": 0.33}, "O6": {"Vzz_1e21_V_per_m2": 1.68, "asymmetry": 0.76, "isotope": "17O", "quadrupole_coupling_size_MHz": 1.04, "highest_NQR_line_MHz": 0.287}, "O7": {"Vzz_1e21_V_per_m2": 1.96, "asymmetry": 0.45, "isotope": "17O", "quadrupole_coupling_size_MHz": 1.21, "highest_NQR_line_MHz": 0.35}}}, "structure": {"cell": {"a": 6.672, "b": 29.549, "c": 6.683, "beta": 119.08}, "sites": [["K", "4e", 0.2183, 0.114, 0.4572], ["K", "4e", 0.2218, 0.7192, 0.945], ["K", "4e", 0.2241, 0.229, 0.4425], ["K", "4e", 0.229, 0.001, 0.4582], ["K", "4e", 0.2388, 0.6117, 0.9556], ["K", "4e", 0.3534, 0.0504, 0.0034], ["K", "4e", 0.3696, 0.6513, 0.5018], ["Fe", "4e", 0.1492, 0.1636, 0.0016], ["Fe", "4e", 0.1552, 0.5544, 0.4994], ["O", "2a", 0, 0, 0], ["O", "4e", 0.0271, 0.1037, 0.9982], ["O", "4e", 0.0611, 0.7063, 0.4985], ["O", "4e", 0.1708, 0.1718, 0.7326], ["O", "4e", 0.1748, 0.5566, 0.2301], ["O", "4e", 0.4324, 0.1696, 0.2718], ["O", "4e", 0.4408, 0.5567, 0.7659]], "relaxed_in": "r²SCAN+U (U = 2.5 eV on Fe)", "starting_structure": "a measured one from the Crystallography Open Database"}, "ground_state": {"method": "r²SCAN+U", "program": "dft", "energy_above_hull_meV_per_atom": 0, "magnetic_order": "antiferromagnetic"}, "notes_on_the_results": {"notes": ["Where the asymmetry is near 1, Vzz's sign and axis say little."]}, "run_times": {"this_property": ["r²SCAN+U single point with electric field gradients (124 atoms, 20 k-points, spin-polarised): 9.4 min on 32 vCPUs (Intel Xeon)."]}}